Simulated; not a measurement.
{"formula": "PbZnIn2O6", "space_group": "R3", "property": "electric field gradients and quadrupole couplings", "method": {"name": "r²SCAN", "program": "dft", "known_error": "In our tests on 74 crystals, 83 quadrupole couplings of various elements lay typically 10% from the measured ones, and within 25% four times in five, though small ones can be far off."}, "notes": ["The gradients are for atoms at rest. Vzz is the tensor's principal value of largest size. A coupling is the size of eQVzz/h, for the isotope's tabulated quadrupole moment Q (Stone, IAEA, INDC(NDS)-0833, 2021). A site's number counts its element's sites in the structure's order.", "Spin–orbit coupling is left out, which can move the gradients at and beside Pb and In. In our tests it moved some heavy elements' by next to nothing, and Bi's in Bi₂Se₃ by over half.", "We haven't compared a gradient at Pb with measurement, so the known error doesn't cover it.", "The remaining notes are on the crystal's structure and ground state.", "The gap of an oxide of Zn, Cd, In or tetravalent Sn in r²SCAN is often half the real one."], "caution": "Some of these results are doubtful; see the notes after them.", "values": {"sites": {"Pb": {"Vzz_1e21_V_per_m2": 12.1, "asymmetry": 0.0}, "Zn": {"Vzz_1e21_V_per_m2": 3.25, "asymmetry": 0.0, "isotope": "67Zn", "quadrupole_coupling_size_MHz": 9.59, "highest_NQR_line_MHz": 2.88}, "In1": {"Vzz_1e21_V_per_m2": 3.82, "asymmetry": 0.0, "Vzz_axis": "along c", "isotope": "115In", "quadrupole_coupling_size_MHz": 71.3, "highest_NQR_line_MHz": 11.9}, "In2": {"Vzz_1e21_V_per_m2": 4.39, "asymmetry": 0.0, "Vzz_axis": "along c", "isotope": "115In", "quadrupole_coupling_size_MHz": 82.0, "highest_NQR_line_MHz": 13.7}, "O1": {"Vzz_1e21_V_per_m2": -4.48, "asymmetry": 0.31, "isotope": "17O", "quadrupole_coupling_size_MHz": 2.77, "highest_NQR_line_MHz": 0.816}, "O2": {"Vzz_1e21_V_per_m2": 6.97, "asymmetry": 0.97, "isotope": "17O", "quadrupole_coupling_size_MHz": 4.31, "highest_NQR_line_MHz": 1.15}}}, "structure": {"cell": {"a": 5.476, "c": 14.501}, "sites": [["Pb", "3a", 0, 0, 0], ["Zn", "3a", 0, 0, 0.4944], ["In", "3a", 0, 0, 0.2128], ["In", "3a", 0, 0, 0.7146], ["O", "9b", 0.0071, 0.7027, 0.1079], ["O", "9b", 0.0396, 0.3725, 0.2734]], "relaxed_in": "r²SCAN", "starting_structure": "a calculated one from the Alexandria database"}, "ground_state": {"method": "r²SCAN", "program": "dft", "energy_above_hull_meV_per_atom": 33, "magnetic_order": "none"}, "notes_on_the_results": {"notes": ["By Löwdin's projections, In1's p orbital along the axis of Vzz holds 0.39 electrons, and the two across it 0.41 each on average; In2's p orbital along the axis of Vzz holds 0.40 electrons, and the two across it 0.40 each on average. These counts move charge from anions to cations, so they compare only between sites with like neighbours, and to about 0.03 electron. In our tests an imbalance of under 0.2 electron followed the gradient poorly.", "Where the asymmetry is near 1, Vzz's sign and axis say little."]}, "run_times": {"this_property": ["r²SCAN single point with electric field gradients (10 atoms, 7×7×7 k-mesh): 19 s on 4 vCPUs (Intel Xeon).", "r²SCAN single point (10 atoms, 7×7×7 k-mesh): 38 s on 4 vCPUs (Intel Xeon).", "Together these used 3.8 vCPU-minutes."]}}